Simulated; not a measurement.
{"formula": "AgInSeS", "space_group": "Cc", "property": "refractive index and optical absorption", "method": {"name": "r²SCAN+rVV10 by independent particles, moved to HSE06's gap, without excitons, local fields, phonons or spin–orbit coupling", "program": "dft", "known_error": "In our tests on 54 crystals with direct gaps over 1.2 eV, it missed the refractive index measured below the gap by 3% on average, while Abbe numbers were about a quarter too high, and absorption near the edge was often only half the measured."}, "notes": ["The onsets share the error of HSE06's gap. In our tests on 80 compounds of Cu or Ag, HSE06 missed the measured gap by 0.35 eV on average, and was usually too narrow.", "The remaining notes are on the crystal's structure and ground state.", "r²SCAN+rVV10 puts Cu's and Ag's filled d levels too high, so such a compound's gap is typically 0.6 to 1.1 eV too narrow, and can close."], "caution": "Some of these results are doubtful; see the notes after them.", "structure": {"cell": {"a": 8.453, "b": 8.484, "c": 7.11, "beta": 126.04}, "sites": [["Ag", "4a", 0, 0.1525, 0], ["In", "4a", 0.0106, 0.3754, 0.5038], ["Se", "4a", 0.132, 0.1186, 0.7454], ["S", "4a", 0.1327, 0.3886, 0.2607]], "relaxed_in": "r²SCAN+rVV10", "starting_structure": "a calculated one from the Open Quantum Materials Database"}, "values": {"refractive_index_at_long_wavelengths": 2.62, "electronic_permittivity": 6.85, "refractive_index_at_589_nm": 2.79, "refractive_index_at_589_nm_by_polarisation": {"at 23° from c": 2.7, "at 13° from a": 2.82, "along b": 2.84}, "birefringence_at_long_wavelengths": 0.063, "birefringence_at_589_nm": 0.135, "abbe_number": null, "onset_of_direct_absorption_at_1_per_μm_eV": 1.33, "onset_above_band_gap_eV": 0.11, "onset_of_direct_absorption_at_10_per_μm_eV": 2.58, "direct_absorption_at_589_nm_per_μm": 6.9, "efficiency_of_an_ideal_solar_cell_0.5_μm_thick_by_direct_absorption_percent": 30.3}, "ground_state": {"method": "r²SCAN+rVV10", "program": "dft", "energy_above_hull_meV_per_atom": 5, "magnetic_order": "none"}, "notes_on_the_results": {"notes": ["Every transition is moved up by 0.61 eV, which makes the least direct gap 1.22 eV, as in HSE06. That is also its band gap.", "The transition across r²SCAN+rVV10's least direct gap, at Γ, is allowed: its Kane energy 2|p|²/m is 2.0 eV, as a mean over polarisations.", "Some polarisation reaches 1 per μm at 1.24 eV, and at 1.46 eV all of them do, a spread of 0.22 eV.", "Up to 8 eV, the mean ε₂, smoothed, has peaks of 4.9 at 3.4 eV, 5.0 at 4.1 eV and 8.6 at 7.1 eV.", "Light of 589 nm lies above the direct gap, so the index there is the real part of a complex one, which we haven't tested and which can change fast with the wavelength. The mean index rises by 0.0184 from 656 to 486 nm, for an Abbe number of 97.1, which doesn't count, since the crystal absorbs at or near those wavelengths.", "Sunlight (AM1.5G) offers 38.8 mA/cm² above the band gap of 1.22 eV, of which a film 500 nm thick on a mirror, with no reflection at its front, absorbs 35.5. With only the radiative loss of a perfect absorber with that gap, a film's efficiency would be 30.3%."]}, "run_times": {"this_property": ["HSE06 single point with band energies (8 atoms, 75 k-points, bands at 1 k-point): 50 s on 16 vCPUs (AMD EPYC).", "r²SCAN+rVV10 single point with independent-particle optics, 2 runs (8 atoms, 147 k-points): 43 s (1 k-point for the optics, 13 empty bands) and 20 min (38 empty bands) on 4 vCPUs (Intel Xeon).", "Together these used 97 vCPU-minutes."]}}